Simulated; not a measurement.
{"formula": "TaNb14Pt", "space_group": "Cmmm", "property": "electric field gradients and quadrupole couplings", "method": {"name": "r²SCAN", "program": "dft", "known_error": "These runs use's own PAW data, which differ from the ground state's."}, "notes": ["The gradients are for atoms at rest. Vzz is the tensor's principal value of largest size. A coupling is the size of eQVzz/h, for the isotope's tabulated quadrupole moment Q (Stone, IAEA, INDC(NDS)-0833, 2021). A site's number counts its element's sites in the structure's order.", "Spin–orbit coupling is left out, which can move the gradients at and beside Ta and Pt. In our tests it moved some heavy elements' by next to nothing, and Bi's in Bi₂Se₃ by over half.", "We haven't compared a gradient at Pt with measurement, so the known error doesn't cover it."], "caution": "Some of these results are doubtful; see the notes after them.", "values": {"sites": {"Ta": {"Vzz_1e21_V_per_m2": 24.7, "asymmetry": 0.26, "isotope": "181Ta", "quadrupole_coupling_size_MHz": 1894, "highest_NQR_line_MHz": 403}, "Nb1": {"Vzz_1e21_V_per_m2": 0.34, "asymmetry": 0.74, "isotope": "93Nb", "quadrupole_coupling_size_MHz": 2.65, "highest_NQR_line_MHz": 0.422}, "Nb2": {"Vzz_1e21_V_per_m2": -2.1, "asymmetry": 0.17, "isotope": "93Nb", "quadrupole_coupling_size_MHz": 16.2, "highest_NQR_line_MHz": 2.7}, "Nb3": {"Vzz_1e21_V_per_m2": 2.98, "asymmetry": 0.88, "isotope": "93Nb", "quadrupole_coupling_size_MHz": 23.0, "highest_NQR_line_MHz": 3.59}, "Nb4": {"Vzz_1e21_V_per_m2": -0.73, "asymmetry": 0.33, "isotope": "93Nb", "quadrupole_coupling_size_MHz": 5.64, "highest_NQR_line_MHz": 0.932}, "Nb5": {"Vzz_1e21_V_per_m2": 5.48, "asymmetry": 0.02, "isotope": "93Nb", "quadrupole_coupling_size_MHz": 42.4, "highest_NQR_line_MHz": 7.06}, "Nb6": {"Vzz_1e21_V_per_m2": -0.98, "asymmetry": 0.67, "isotope": "93Nb", "quadrupole_coupling_size_MHz": 7.59, "highest_NQR_line_MHz": 1.22}, "Pt": {"Vzz_1e21_V_per_m2": 6.0, "asymmetry": 0.18, "Vzz_axis": "along c"}}}, "structure": {"cell": {"a": 6.564, "b": 9.434, "c": 9.165}, "sites": [["Ta", "2a", 0, 0, 0], ["Nb", "2c", 0.5, 0, 0.5], ["Nb", "2d", 0, 0, 0.5], ["Nb", "4e", 0.25, 0.25, 0], ["Nb", "4f", 0.25, 0.25, 0.5], ["Nb", "8n", 0, 0.2499, 0.2467], ["Nb", "8o", 0.2476, 0, 0.2494], ["Pt", "2b", 0.5, 0, 0]], "relaxed_in": "r²SCAN", "starting_structure": "a calculated one from the Alexandria database"}, "ground_state": {"method": "r²SCAN", "program": "dft", "energy_above_hull_meV_per_atom": 14, "magnetic_order": "none"}, "notes_on_the_results": {"notes": ["At Pt, a coarser mesh of k-points changes the gradient by 6%.", "By Löwdin's projections in the DFT code, Pt's d orbitals hold 8.75 electrons, and dxy + dx²−y² − (dxz + dyz)/2 − dz² is +0.02, with z along the axis of Vzz. These counts move charge from anions to cations, so they compare only between sites with like neighbours, and to about 0.03 electron. A positive imbalance makes Vzz more positive, but uneven p orbitals, which aren't counted, often outweigh it.", "The gradient at Pt is what is left of large parts that cancel.", "At Ta, Nb1, Nb2, Nb3, Nb4, Nb5 and Nb6, a coarser mesh of k-points may change the gradient by up to a quarter, or by 0.04 × 10²¹ V/m² where it is small.", "Where the asymmetry is near 1, Vzz's sign and axis say little."]}, "run_times": {"this_property": ["r²SCAN single point with electric field gradients (16 atoms, 847 k-points): 5.9 min on 4 vCPUs (Intel Xeon).", "r²SCAN single point with electric field gradients on a coarser k-mesh as a check (16 atoms, 360 k-points): 2.6 min on 4 vCPUs (Intel Xeon).", "r²SCAN single point (16 atoms, 800 k-points): 41 s on 16 vCPUs (AMD EPYC).", "Together these used 45 vCPU-minutes."]}}